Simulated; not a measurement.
{"material": "amorphous Nd₀.₈Hf₀.₂O₁.₁₆N₀.₂₉ on Ge", "family": "amorphous insulators on silicon, germanium and other cubic channels", "design": {"channel": "Ge", "host": "Nd", "guest": "Hf", "share": 0.2, "nitrogen": 0.2}, "what": "one periodic stack of amorphous Nd₀.₈Hf₀.₂O₁.₁₆N₀.₂₉ and Ge(001), with two interfaces", "formula": "Hf10Nd39Ge88N17O69", "method": "A stack is periodic, with two abrupt interfaces on Ge(001), and has no native oxide, interlayer, hydrogen or fixed charge. The insulator has just enough extra anions to take the electrons of the faces' cut bonds. The insulator was melted and quenched between the faces by the learned potential PET-MAD, with every mass set to 25 u, under restraints that keep the channel whole, its back bonds free of anions, the anions apart and the film unpolarised. Then r²SCAN relaxed it for up to about eight steps at one k-point, with the channel's inner planes held, and lined up the two sides by the potentials at their atoms. The insulator's edges are medians over 6 cells of the glass alone, which PET-MAD quenched and r²SCAN relaxed. They are from PBE0 with 1/ε∞ of exact exchange, in one snapshot of PET-MAD's zero-point and 300 K vibrations. The channel's edges are HSE06's at r²SCAN's lattice, with the valence edge raised as spin–orbit coupling raises r²SCAN's. The code is our DFT code, but for the channel's lattice and spin–orbit shift and the glass's ε∞, which are VASP's.", "check_against_measurements": {"summary": "This method failed its check, against internal photoemission from one group on 12 channels and photoemission from seven groups on silicon. Between channels, a change in the insulator's conduction edge over the channel's valence edge was 0.68 eV off (root mean square), where 0.5 was allowed and predicting no change gives 0.70. A change of insulator was 0.69 eV off for electrons, against 0.64, and 0.87 for holes, against 0.92. Without silica, both were about twice as far off as predicting no change. Against internal photoemission, the conduction edges of insulators other than silica lay 0.5 eV too low on silicon, on average, and 0.5 eV too high on germanium. Barriers for holes were 0.7 eV too high on average, and Al₂O₃'s and HfO₂'s on silicon 0.9 to 2.3 eV too high. Nine of the alloy channels weren't compared, SiGe among them. The channel's gap, which the barrier for electrons subtracts, is unchecked, as are the density, the permittivity and the bonds.", "properties": {}}, "known_limit": "Where our DFT code holds a lanthanide's 4f shell in the core, it uses pslibrary's PAW files with an added f projector. That projector was set by agreement with VASP, so a repeat in VASP isn't wholly independent.", "caveats": ["The potential feels no long-range field, and it sets where the ions near the interface end up, and so the interface's dipole. Melting eight pairs again in r²SCAN moved their mean barriers by up to 0.7 eV, and the standard errors leave that out.", "A stack has a gap if r²SCAN gives it over 0.3 eV at its one k-point. The others are averaged in, and the mean is unsound if they are the majority.", "The learned potential treated Nd as La. DFT has Nd with its 4f shell in the core, so the edges leave out any 4f levels.", "By our own rule, a cell is partly crystallised if its cations' strongest Bragg peak is over half a perfect crystal's. Glassy ones have 0.15 to 0.4 of it, and some lie between.", "The hybrid's gaps of these glasses can miss those of real films by about 2 eV either way. Silica's is 9.9 eV against a measured 8.9 (Afanas'ev and Stesmans, 2000)."], "this_stack": {"electron_barrier_ev": null, "hole_barrier_ev": null, "r2scan_gap_at_one_k_point_ev": 0.015}, "mean_of_all_stacks": {"electron_barrier_ev": null, "hole_barrier_ev": null, "percent_with_a_gap": 30.0}, "partly_crystallised": false, "strongest_bragg_peak_of_the_cations": 0.175, "mean_atom_of_the_channel_faces": {"bonds_to_insulator_anions": 1.75, "bonds_to_insulator_cations": 0.0, "bonds_along_the_face": 0.125, "share_with_under_four_bonds": 0.125}, "largest_force_left_ev_angstrom": 0.304, "quench_ps": 13.8, "structure_from_learned_potential": {"lattice_angstrom": [[11.361, 0.0, 0.0], [0.0, 11.361, 0.0], [0.0, 0.0, 34.619]], "sites_fractional": [["Ge", 0.0145, 0.9772, 0.413], ["Ge", 0.2978, 0.2657, 0.4076], ["Ge", 0.9532, 0.4662, 0.4138], ["Ge", 0.262, 0.7668, 0.4009], ["Ge", 0.481, 0.978, 0.4049], ["Ge", 0.7508, 0.2501, 0.4185], ["Ge", 0.4479, 0.4506, 0.408], ["Ge", 0.7853, 0.768, 0.4163], ["Ge", 0.1243, 0.3719, 0.3738], ["Ge", 0.3815, 0.122, 0.3631], ["Ge", 0.1255, 0.8775, 0.3624], ["Ge", 0.3782, 0.617, 0.3684], ["Ge", 0.6249, 0.3694, 0.3725], ["Ge", 0.879, 0.1223, 0.3761], ["Ge", 0.6373, 0.8678, 0.3719], ["Ge", 0.8711, 0.6216, 0.3705], ["Ge", 0.0002, 0.2461, 0.3314], ["Ge", 0.2497, 0.003, 0.325], ["Ge", 0.9969, 0.7442, 0.3278], ["Ge", 0.2439, 0.4978, 0.329], ["Ge", 0.5065, 0.2535, 0.3269], ["Ge", 0.7547, 0.0022, 0.3308], ["Ge", 0.5057, 0.7474, 0.3296], ["Ge", 0.7446, 0.499, 0.3297], ["Ge", 0.125, 0.125, 0.2871], ["Ge", 0.375, 0.375, 0.2871], ["Ge", 0.125, 0.625, 0.2871], ["Ge", 0.375, 0.875, 0.2871], ["Ge", 0.625, 0.125, 0.2871], ["Ge", 0.875, 0.375, 0.2871], ["Ge", 0.625, 0.625, 0.2871], ["Ge", 0.875, 0.875, 0.2871], ["Ge", 0.0, 0.0, 0.2461], ["Ge", 0.25, 0.25, 0.2461], ["Ge", 0.0, 0.5, 0.2461], ["Ge", 0.25, 0.75, 0.2461], ["Ge", 0.5, 0.0, 0.2461], ["Ge", 0.75, 0.25, 0.2461], ["Ge", 0.5, 0.5, 0.2461], ["Ge", 0.75, 0.75, 0.2461], ["Ge", 0.125, 0.375, 0.2051], ["Ge", 0.375, 0.125, 0.2051], ["Ge", 0.125, 0.875, 0.2051], ["Ge", 0.375, 0.625, 0.2051], ["Ge", 0.625, 0.375, 0.2051], ["Ge", 0.875, 0.125, 0.2051], ["Ge", 0.625, 0.875, 0.2051], ["Ge", 0.875, 0.625, 0.2051], ["Ge", 0.0, 0.25, 0.1641], ["Ge", 0.25, 0.0, 0.1641], ["Ge", 0.0, 0.75, 0.1641], ["Ge", 0.25, 0.5, 0.1641], ["Ge", 0.5, 0.25, 0.1641], ["Ge", 0.75, 0.0, 0.1641], ["Ge", 0.5, 0.75, 0.1641], ["Ge", 0.75, 0.5, 0.1641], ["Ge", 0.125, 0.125, 0.1231], ["Ge", 0.375, 0.375, 0.1231], ["Ge", 0.125, 0.625, 0.1231], ["Ge", 0.375, 0.875, 0.1231], ["Ge", 0.625, 0.125, 0.1231], ["Ge", 0.875, 0.375, 0.1231], ["Ge", 0.625, 0.625, 0.1231], ["Ge", 0.875, 0.875, 0.1231], ["Ge", 0.9994, 0.0042, 0.0812], ["Ge", 0.2427, 0.2534, 0.0806], ["Ge", 0.0029, 0.4997, 0.0808], ["Ge", 0.2552, 0.744, 0.0825], ["Ge", 0.5007, 0.0003, 0.0801], ["Ge", 0.7565, 0.2424, 0.0796], ["Ge", 0.5056, 0.4972, 0.0806], ["Ge", 0.7489, 0.7477, 0.0805], ["Ge", 0.134, 0.3906, 0.0365], ["Ge", 0.3668, 0.1259, 0.0406], ["Ge", 0.1318, 0.8759, 0.0444], ["Ge", 0.3723, 0.6159, 0.0403], ["Ge", 0.6288, 0.3657, 0.0388], ["Ge", 0.8948, 0.1353, 0.0351], ["Ge", 0.6215, 0.8686, 0.038], ["Ge", 0.876, 0.6204, 0.0396], ["Ge", 0.0047, 0.3023, 0.9858], ["Ge", 0.2585, 0.9811, 0.9988], ["Ge", 0.0021, 0.7633, 0.003], ["Ge", 0.2698, 0.4962, 0.9897], ["Ge", 0.4693, 0.2685, 0.9996], ["Ge", 0.7773, 0.9767, 0.0023], ["Ge", 0.4774, 0.7531, 0.9966], ["Ge", 0.7742, 0.4704, 0.9974], ["O", 0.3668, 0.8749, 0.9815], ["O", 0.7867, 0.8743, 0.8127], ["O", 0.7006, 0.5507, 0.9602], ["O", 0.6604, 0.1637, 0.6044], ["Nd", 0.3017, 0.9649, 0.7491], ["O", 0.3596, 0.63, 0.5655], ["Nd", 0.8626, 0.3957, 0.5106], ["N", 0.2679, 0.6223, 0.8131], ["O", 0.6472, 0.38, 0.8864], ["O", 0.4031, 0.8615, 0.8838], ["Hf", 0.5997, 0.1074, 0.6606], ["O", 0.0541, 0.3181, 0.5187], ["N", 0.6556, 0.6287, 0.815], ["N", 0.7614, 0.7121, 0.4623], ["Nd", 0.9742, 0.0525, 0.9348], ["Nd", 0.9054, 0.5698, 0.6082], ["Nd", 0.3665, 0.3194, 0.7451], ["O", 0.8416, 0.0249, 0.7506], ["Nd", 0.5703, 0.9087, 0.9177], ["O", 0.2454, 0.2979, 0.5997], ["O", 0.0482, 0.7152, 0.9571], ["O", 0.1931, 0.0121, 0.9533], ["Hf", 0.0797, 0.7391, 0.6651], ["O", 0.5824, 0.9807, 0.7022], ["N", 0.075, 0.2512, 0.9421], ["Nd", 0.5608, 0.6847, 0.6028], ["O", 0.3221, 0.3913, 0.677], ["Nd", 0.1517, 0.978, 0.8448], ["O", 0.1948, 0.4377, 0.7488], ["O", 0.3606, 0.8796, 0.42], ["O", 0.9798, 0.9749, 0.8781], ["N", 0.2919, 0.2262, 0.4574], ["Hf", 0.3079, 0.4617, 0.8503], ["O", 0.8784, 0.5972, 0.8794], ["O", 0.4613, 0.478, 0.4582], ["O", 0.9825, 0.6388, 0.7104], ["O", 0.9165, 0.8575, 0.4269], ["Nd", 0.5064, 0.2429, 0.4805], ["O", 0.5233, 0.4705, 0.6115], ["O", 0.6309, 0.8984, 0.6284], ["O", 0.3559, 0.8156, 0.5073], ["Nd", 0.8371, 0.6864, 0.9347], ["Nd", 0.3675, 0.8676, 0.655], ["O", 0.9942, 0.892, 0.6958], ["O", 0.0321, 0.1205, 0.8132], ["Nd", 0.5124, 0.4969, 0.9268], ["N", 0.6756, 0.2131, 0.7971], ["O", 0.4203, 0.849, 0.5889], ["O", 0.3748, 0.3506, 0.8107], ["O", 0.7414, 0.0231, 0.9544], ["Hf", 0.8121, 0.583, 0.7003], ["O", 0.7201, 0.7846, 0.8898], ["Nd", 0.6349, 0.9488, 0.7635], ["O", 0.4984, 0.1812, 0.9571], ["O", 0.962, 0.2828, 0.7404], ["O", 0.4294, 0.6598, 0.6512], ["O", 0.5025, 0.0479, 0.4487], ["Nd", 0.0308, 0.7194, 0.4811], ["Nd", 0.4702, 0.1683, 0.8379], ["O", 0.8183, 0.3789, 0.5793], ["O", 0.9573, 0.6856, 0.8108], ["O", 0.7863, 0.1111, 0.6711], ["O", 0.6047, 0.0817, 0.8821], ["Nd", 0.0237, 0.9005, 0.585], ["Nd", 0.2787, 0.7492, 0.9258], ["Hf", 0.4155, 0.5456, 0.5149], ["Nd", 0.5592, 0.992, 0.5715], ["Hf", 0.2789, 0.7971, 0.5565], ["O", 0.2224, 0.1734, 0.7493], ["O", 0.0682, 0.2231, 0.6665], ["Hf", 0.7917, 0.7178, 0.8394], ["O", 0.421, 0.3838, 0.5305], ["N", 0.5566, 0.2528, 0.6912], ["N", 0.8742, 0.3825, 0.9675], ["O", 0.4501, 0.1104, 0.5253], ["O", 0.1528, 0.7645, 0.8737], ["Hf", 0.7209, 0.6901, 0.5176], ["O", 0.4693, 0.522, 0.739], ["O", 0.6799, 0.8238, 0.5496], ["N", 0.4967, 0.7106, 0.9475], ["O", 0.1357, 0.9058, 0.7801], ["N", 0.1297, 0.4611, 0.8575], ["Hf", 0.1072, 0.6359, 0.8389], ["Nd", 0.0345, 0.0919, 0.7175], ["Nd", 0.9418, 0.8248, 0.758], ["N", 0.9332, 0.7719, 0.6278], ["O", 0.4517, 0.0338, 0.7897], ["O", 0.3892, 0.5926, 0.8825], ["Nd", 0.6056, 0.3365, 0.5718], ["O", 0.1032, 0.987, 0.4537], ["Nd", 0.1757, 0.4037, 0.4754], ["N", 0.8582, 0.3566, 0.4345], ["O", 0.2464, 0.56, 0.5002], ["N", 0.7109, 0.4804, 0.7344], ["O", 0.4439, 0.0706, 0.6318], ["Nd", 0.4448, 0.7313, 0.8331], ["O", 0.0004, 0.1108, 0.5869], ["O", 0.8638, 0.1874, 0.8962], ["O", 0.8815, 0.4364, 0.6647], ["O", 0.2282, 0.7703, 0.7006], ["O", 0.889, 0.8691, 0.983], ["O", 0.2135, 0.9784, 0.5485], ["N", 0.382, 0.384, 0.9762], ["Nd", 0.6847, 0.2176, 0.9255], ["Nd", 0.2851, 0.2134, 0.9275], ["Nd", 0.7112, 0.4045, 0.8227], ["N", 0.1027, 0.569, 0.6405], ["Nd", 0.0795, 0.3072, 0.7946], ["O", 0.0049, 0.5221, 0.4595], ["Nd", 0.1616, 0.1837, 0.5558], ["O", 0.2826, 0.1218, 0.868], ["O", 0.186, 0.824, 0.6196], ["O", 0.1027, 0.7642, 0.5403], ["Nd", 0.2929, 0.5055, 0.6182], ["Nd", 0.9584, 0.3829, 0.8939], ["O", 0.5879, 0.5862, 0.5322], ["N", 0.473, 0.7637, 0.7651], ["Nd", 0.881, 0.2299, 0.6253], ["O", 0.3797, 0.3544, 0.8909], ["Hf", 0.6109, 0.6382, 0.7572], ["Nd", 0.5466, 0.4606, 0.6781], ["Nd", 0.2986, 0.6324, 0.7444], ["Nd", 0.7799, 0.8696, 0.6692], ["N", 0.7393, 0.7386, 0.7284], ["Nd", 0.0715, 0.4217, 0.693], ["O", 0.1707, 0.7115, 0.4362], ["O", 0.8642, 0.6055, 0.5356], ["Nd", 0.2914, 0.1947, 0.6551], ["O", 0.2537, 0.0191, 0.6872], ["O", 0.7232, 0.6212, 0.6503], ["Nd", 0.8431, 0.0931, 0.8321], ["O", 0.9, 0.3414, 0.8311], ["Nd", 0.7517, 0.2494, 0.7338], ["Nd", 0.3075, 0.9954, 0.4832], ["O", 0.6809, 0.3082, 0.5101]]}, "structure_after_r2scan": {"lattice_angstrom": [[11.361, 0.0, 0.0], [0.0, 11.361, 0.0], [0.0, 0.0, 34.619]], "sites_fractional": [["Ge", 0.0259, 0.9755, 0.4137], ["Ge", 0.3009, 0.27, 0.4118], ["Ge", 0.9554, 0.4765, 0.4162], ["Ge", 0.2651, 0.7712, 0.4059], ["Ge", 0.478, 0.9867, 0.4076], ["Ge", 0.7791, 0.2686, 0.4016], ["Ge", 0.4458, 0.4495, 0.4124], ["Ge", 0.789, 0.7767, 0.4209], ["Ge", 0.1277, 0.3766, 0.3755], ["Ge", 0.3772, 0.1259, 0.3647], ["Ge", 0.1333, 0.8744, 0.363], ["Ge", 0.3802, 0.62, 0.3725], ["Ge", 0.6162, 0.3768, 0.3714], ["Ge", 0.8899, 0.1092, 0.3726], ["Ge", 0.6351, 0.8723, 0.3747], ["Ge", 0.8696, 0.6299, 0.3722], ["Ge", 0.0048, 0.2514, 0.3312], ["Ge", 0.2513, 0.0042, 0.3253], ["Ge", 0.9987, 0.7461, 0.3282], ["Ge", 0.2476, 0.5018, 0.3304], ["Ge", 0.5041, 0.2515, 0.3268], ["Ge", 0.7517, 0.9989, 0.3302], ["Ge", 0.5058, 0.7479, 0.3313], ["Ge", 0.7485, 0.5015, 0.3301], ["Ge", 0.125, 0.125, 0.2871], ["Ge", 0.375, 0.375, 0.2871], ["Ge", 0.125, 0.625, 0.2871], ["Ge", 0.375, 0.875, 0.2871], ["Ge", 0.625, 0.125, 0.2871], ["Ge", 0.875, 0.375, 0.2871], ["Ge", 0.625, 0.625, 0.2871], ["Ge", 0.875, 0.875, 0.2871], ["Ge", 0.0, 0.0, 0.2461], ["Ge", 0.25, 0.25, 0.2461], ["Ge", 0.0, 0.5, 0.2461], ["Ge", 0.25, 0.75, 0.2461], ["Ge", 0.5, 0.0, 0.2461], ["Ge", 0.75, 0.25, 0.2461], ["Ge", 0.5, 0.5, 0.2461], ["Ge", 0.75, 0.75, 0.2461], ["Ge", 0.125, 0.375, 0.2051], ["Ge", 0.375, 0.125, 0.2051], ["Ge", 0.125, 0.875, 0.2051], ["Ge", 0.375, 0.625, 0.2051], ["Ge", 0.625, 0.375, 0.2051], ["Ge", 0.875, 0.125, 0.2051], ["Ge", 0.625, 0.875, 0.2051], ["Ge", 0.875, 0.625, 0.2051], ["Ge", 0.0, 0.25, 0.1641], ["Ge", 0.25, 0.0, 0.1641], ["Ge", 0.0, 0.75, 0.1641], ["Ge", 0.25, 0.5, 0.1641], ["Ge", 0.5, 0.25, 0.1641], ["Ge", 0.75, 0.0, 0.1641], ["Ge", 0.5, 0.75, 0.1641], ["Ge", 0.75, 0.5, 0.1641], ["Ge", 0.125, 0.125, 0.1231], ["Ge", 0.375, 0.375, 0.1231], ["Ge", 0.125, 0.625, 0.1231], ["Ge", 0.375, 0.875, 0.1231], ["Ge", 0.625, 0.125, 0.1231], ["Ge", 0.875, 0.375, 0.1231], ["Ge", 0.625, 0.625, 0.1231], ["Ge", 0.875, 0.875, 0.1231], ["Ge", 0.999, 0.0043, 0.081], ["Ge", 0.2445, 0.2506, 0.0814], ["Ge", 0.9967, 0.5051, 0.0818], ["Ge", 0.2482, 0.7518, 0.0826], ["Ge", 0.4975, 0.0042, 0.0806], ["Ge", 0.7555, 0.243, 0.0806], ["Ge", 0.5029, 0.4985, 0.0806], ["Ge", 0.7452, 0.751, 0.0811], ["Ge", 0.1158, 0.3777, 0.0398], ["Ge", 0.3633, 0.1251, 0.0393], ["Ge", 0.1226, 0.8741, 0.0416], ["Ge", 0.3846, 0.6439, 0.0412], ["Ge", 0.625, 0.3639, 0.0401], ["Ge", 0.8965, 0.1397, 0.0354], ["Ge", 0.6244, 0.881, 0.0387], ["Ge", 0.8642, 0.6203, 0.0402], ["Ge", 0.0008, 0.2999, 0.9843], ["Ge", 0.2529, 0.9804, 0.9977], ["Ge", 0.9824, 0.7619, 0.0021], ["Ge", 0.2857, 0.4796, 0.0116], ["Ge", 0.4686, 0.2689, 0.9995], ["Ge", 0.7788, 0.9881, 0.0012], ["Ge", 0.4906, 0.7717, 0.9946], ["Ge", 0.7678, 0.4638, 0.9986], ["O", 0.3648, 0.8757, 0.9828], ["O", 0.769, 0.883, 0.8123], ["O", 0.6856, 0.5336, 0.9614], ["O", 0.6545, 0.1555, 0.6089], ["Nd", 0.3039, 0.9642, 0.7466], ["O", 0.3407, 0.6257, 0.5652], ["Nd", 0.8542, 0.3996, 0.5196], ["N", 0.2686, 0.6407, 0.812], ["O", 0.6214, 0.3941, 0.8859], ["O", 0.4289, 0.8847, 0.8808], ["Hf", 0.5949, 0.1309, 0.6663], ["O", 0.0393, 0.3092, 0.5254], ["N", 0.6382, 0.6455, 0.8183], ["N", 0.7801, 0.7224, 0.468], ["Nd", 0.9638, 0.0676, 0.9287], ["Nd", 0.8888, 0.5713, 0.6154], ["Nd", 0.3674, 0.3359, 0.746], ["O", 0.8629, 0.0478, 0.761], ["Nd", 0.5995, 0.9261, 0.9122], ["O", 0.2395, 0.2944, 0.605], ["O", 0.0113, 0.6923, 0.9583], ["O", 0.1942, 0.0127, 0.952], ["Hf", 0.0673, 0.7518, 0.6704], ["O", 0.6156, 0.9928, 0.7022], ["N", 0.0777, 0.2542, 0.942], ["Nd", 0.5286, 0.6834, 0.5992], ["O", 0.3036, 0.4067, 0.6799], ["Nd", 0.1535, 0.0087, 0.8395], ["O", 0.1926, 0.4541, 0.751], ["O", 0.3598, 0.8894, 0.4239], ["O", 0.9809, 0.0056, 0.8708], ["N", 0.2909, 0.2324, 0.4616], ["Hf", 0.3044, 0.4806, 0.8514], ["O", 0.8508, 0.5845, 0.8804], ["O", 0.4749, 0.4676, 0.4619], ["O", 0.9825, 0.6472, 0.7158], ["O", 0.9242, 0.863, 0.4295], ["Nd", 0.5016, 0.2429, 0.4882], ["O", 0.5251, 0.4736, 0.6118], ["O", 0.5839, 0.8533, 0.6326], ["O", 0.3345, 0.8141, 0.5051], ["Nd", 0.8128, 0.675, 0.9352], ["Nd", 0.354, 0.8654, 0.6532], ["O", 0.9844, 0.8994, 0.6989], ["O", 0.0513, 0.1563, 0.8094], ["Nd", 0.5021, 0.5091, 0.9253], ["N", 0.6677, 0.2336, 0.7995], ["O", 0.3962, 0.8511, 0.5869], ["O", 0.3669, 0.3595, 0.8145], ["O", 0.743, 0.0428, 0.9542], ["Hf", 0.8154, 0.5821, 0.7075], ["O", 0.7423, 0.8038, 0.8909], ["Nd", 0.6288, 0.953, 0.7652], ["O", 0.4923, 0.1994, 0.9545], ["O", 0.9636, 0.3047, 0.7432], ["O", 0.407, 0.6475, 0.6519], ["O", 0.5032, 0.0635, 0.4498], ["Nd", 0.0178, 0.7209, 0.4815], ["Nd", 0.4817, 0.1776, 0.8335], ["O", 0.8154, 0.3775, 0.5854], ["O", 0.9533, 0.7076, 0.8142], ["O", 0.7724, 0.1702, 0.6791], ["O", 0.6059, 0.1017, 0.8812], ["Nd", 0.0125, 0.8973, 0.5884], ["Nd", 0.3094, 0.7882, 0.9184], ["Hf", 0.4073, 0.5322, 0.5168], ["Nd", 0.5442, 0.9916, 0.5793], ["Hf", 0.2607, 0.7967, 0.5539], ["O", 0.2391, 0.182, 0.7426], ["O", 0.066, 0.2312, 0.6711], ["Hf", 0.786, 0.7299, 0.8393], ["O", 0.4338, 0.3758, 0.5363], ["N", 0.5244, 0.27, 0.6942], ["N", 0.8697, 0.3802, 0.9684], ["O", 0.4483, 0.1005, 0.5296], ["O", 0.1659, 0.7966, 0.8715], ["Hf", 0.712, 0.6999, 0.5216], ["O", 0.4687, 0.533, 0.7395], ["O", 0.6702, 0.8308, 0.5545], ["N", 0.5209, 0.7324, 0.9463], ["O", 0.1311, 0.9334, 0.7768], ["N", 0.1241, 0.4892, 0.8569], ["Hf", 0.112, 0.6647, 0.8385], ["Nd", 0.0424, 0.1063, 0.7264], ["Nd", 0.9299, 0.8443, 0.7598], ["N", 0.9174, 0.7732, 0.6323], ["O", 0.4513, 0.0302, 0.7915], ["O", 0.3868, 0.6184, 0.883], ["Nd", 0.6087, 0.329, 0.5774], ["O", 0.1087, 0.0066, 0.4538], ["Nd", 0.1489, 0.3825, 0.4782], ["N", 0.8665, 0.3537, 0.4326], ["O", 0.2439, 0.5324, 0.498], ["N", 0.7143, 0.4892, 0.7441], ["O", 0.4449, 0.0698, 0.637], ["Nd", 0.4397, 0.7513, 0.8289], ["O", 0.9915, 0.1015, 0.5944], ["O", 0.8609, 0.2091, 0.8959], ["O", 0.8776, 0.4414, 0.6716], ["O", 0.2238, 0.7784, 0.7029], ["O", 0.8789, 0.8739, 0.9817], ["O", 0.201, 0.9808, 0.5474], ["N", 0.3872, 0.4026, 0.9828], ["Nd", 0.6808, 0.2354, 0.9218], ["Nd", 0.285, 0.2169, 0.9252], ["Nd", 0.7059, 0.4238, 0.8242], ["N", 0.0884, 0.5754, 0.6425], ["Nd", 0.0758, 0.3467, 0.7958], ["O", 0.9953, 0.523, 0.4639], ["Nd", 0.1459, 0.1774, 0.5634], ["O", 0.2889, 0.1337, 0.8684], ["O", 0.1678, 0.8288, 0.6226], ["O", 0.0819, 0.7666, 0.5407], ["Nd", 0.2774, 0.5019, 0.6199], ["Nd", 0.9575, 0.4008, 0.8924], ["O", 0.5688, 0.6075, 0.5303], ["N", 0.4714, 0.7807, 0.7621], ["Nd", 0.8888, 0.2381, 0.6326], ["O", 0.3523, 0.3874, 0.8986], ["Hf", 0.6042, 0.6478, 0.7594], ["Nd", 0.5348, 0.4802, 0.6774], ["Nd", 0.2973, 0.6376, 0.7429], ["Nd", 0.7444, 0.8387, 0.6694], ["N", 0.7385, 0.7461, 0.7325], ["Nd", 0.0769, 0.4239, 0.6953], ["O", 0.1654, 0.7252, 0.4399], ["O", 0.8387, 0.5998, 0.5434], ["Nd", 0.2936, 0.1991, 0.6619], ["O", 0.2538, 0.0159, 0.6865], ["O", 0.7152, 0.62, 0.6588], ["Nd", 0.8554, 0.1275, 0.8261], ["O", 0.8952, 0.3539, 0.8315], ["Nd", 0.7562, 0.2779, 0.7364], ["Nd", 0.3045, 0.0018, 0.4867], ["O", 0.6803, 0.3067, 0.515]]}, "definitions": "The barrier for holes is the channel's valence edge less the insulator's, and that for electrons is the insulator's conduction edge less the channel's. By our own rule, the glass's valence edge passes over one filled level for every 20 anions, which in oxides usually puts it 0.2 to 0.7 eV under the highest, and with nitrogen can put it further. Its conduction edge passes over up to as many empty levels that are spread over fewer than ten atoms.", "notes_on_the_results": {"why_null": "Most of this design's stacks have no gap, so charge can cross their interfaces and pin the line-up. The mean barriers are left null, as are those of each stack with no gap."}, "run_times": ["r²SCAN and HSE06 on the channel's crystal in our DFT code (8 atoms): 44 s on 16 vCPUs (Intel Xeon).", "melt, quench and vibrations of the glass with PET-MAD, 6 runs (98 atoms): 1,474 to 2,121 s each on 4 vCPUs (AMD EPYC).", "r²SCAN relaxation of the glass in our DFT code, 6 runs (98 atoms): 288 to 1,120 s each on 16 vCPUs (AMD EPYC, Intel Xeon).", "levels of the glass in our DFT code, once with HSE06 and twice with dielectric-dependent PBE0, 6 runs (98 atoms): 275 to 828 s each on 16 vCPUs (AMD EPYC, Intel Xeon).", "melt and quench of the insulator on the channel with PET-MAD, 10 runs (223 atoms): 652 to 1,247 s each on 16 vCPUs (AMD EPYC, Intel Xeon).", "r²SCAN relaxation of the stack in our DFT code, 10 runs (223 atoms): 467 to 997 s each on 16 vCPUs (AMD EPYC, Intel Xeon)."]}